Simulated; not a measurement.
{"formula": "Zr3TiN", "space_group": "C2/m", "property": "magnetic ground state among collinear orders", "method": {"name": "r²SCAN", "program": "dft", "known_error": "On metals with no moment on V to Ni or in an f shell in our tests, it told rightly whether a magnet has a net moment or is an antiferromagnet in 4 of 7, gave moments to 7 of 18 that have no magnetic order, and made weak magnets' moments several times too large. Its competing phases and elements may have used one too. Put on one zero, their energies agreed within 0.13 meV per atom in nine of ten, but about one magnetic run in fifty ended in another state."}, "notes": ["The moments are spins alone, and a site's is that within a sphere whose radius is about 0.4 of its atom's shortest bond.", "A label such as Zr1 counts that element's sites, in the structure's order.", "r²SCAN can give a metal moments that are too large, or that the real one lacks, and can choose the wrong order."], "caution": "Some of these results are doubtful; see the notes after them.", "structure": {"cell": {"a": 7.331, "b": 10.107, "c": 6.07, "beta": 124.83}, "sites": [["Zr", "4i", 0.0729, 0, 0.3114], ["Zr", "8j", 0.2488, 0.2243, 0.7525], ["Ti", "4i", 0.4357, 0, 0.1745], ["N", "4i", 0.2581, 0, 0.7589]], "relaxed_in": "r²SCAN", "starting_structure": "a calculated one from the Alexandria database"}, "values": {"magnetic_order": "antiferromagnetic", "kind_of_order_is_decided_in_this_method": false, "net_moment_μB_per_formula_unit": 0.0, "site_moments_μB": {"Zr1": [0.07, -0.07], "Ti": [0.26, -0.26]}, "list_of_orders": [{"order": "parallel spins", "energy_meV_per_magnetic_atom": 0}, {"order": "the ground state's order (spins opposed in none of the Ti–Ti pairs at 2.77 Å, none at 3.48 Å, none at 5.50 Å and all at 5.55 Å)", "energy_meV_per_magnetic_atom": 0.9}, {"order": "spins opposed in none of the Ti–Ti pairs at 2.77 Å, none at 3.48 Å, all at 5.50 Å and half at 5.55 Å", "energy_meV_per_magnetic_atom": 12.3}, {"order": "spins opposed in all of the Ti–Ti pairs at 2.77 Å, none at 3.48 Å, all at 5.50 Å and none at 5.55 Å", "energy_meV_per_magnetic_atom": 14.4}]}, "ground_state": {"method": "r²SCAN", "program": "dft", "energy_above_hull_meV_per_atom": 76}, "notes_on_the_results": {"notes": ["By their coarse meshes of k-points, the list's energies can be several meV off.", "The magnetic order is undecided, since the lowest states are too close to rank with confidence. One of them has a net moment of 1.0 μB per formula unit, and the values are for another. Spins are parallel out to 5.46 Å, and opposed in all of the Ti–Ti pairs at 5.55 Å and in none at 6.07 Å. The spins form alternating (010) layers, 5.1 Å apart.", "This is the lowest state found from 13 collinear starts. The list's distances and energies, per Ti, are from rougher runs with fewer k-points, on the structure relaxed from parallel spins. With the two compared states relaxed and with the full k-points, this state lies 0.9 meV per Ti below parallel spins. The list leaves out further states, from +17.0 up."]}}